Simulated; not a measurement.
{"formula": "YS", "space_group": "Fm-3m", "property": "the elastic constants, and the bulk, shear and Young's moduli", "method": {"name": "small strains, starting from the crystal as relaxed in vdW-DF3-opt2", "program": "VASP 6.6.1", "run_in": "vdW-DF3-opt2", "as_run": ["VASP strained the relaxed crystal, in vdW-DF3-opt2."], "in_general": "The cell is strained slightly along each independent direction, its atoms are relaxed, and the elastic constants are read from the stresses, in the ground state's own method and magnetic order. The moduli are Hill's means for a dense polycrystal at 0 K. They say how a perfect crystal gives at first, and nothing of when it yields or breaks. Our DFT code, VASP or ABINIT gives the forces and stresses, and our own scripts fit the constants to them. Outside our DFT code they also relax the atoms, and they correct VASP's stress for its cutoff."}, "notes": ["VASP strained the relaxed crystal, in vdW-DF3-opt2."], "caution": "Some of these results are doubtful; see the notes after them.", "values": {"bulk_modulus_in_GPa": 103, "shear_modulus_in_GPa": 46, "Young's_modulus_in_GPa": 121}, "structure": {"cell": {"a": 5.493}, "sites": [["Y", "4a", 0, 0, 0], ["S", "4b", 0.5, 0.5, 0.5]], "relaxed_in": "vdW-DF3-opt2", "starting_structure": "a measured one from the Crystallography Open Database"}, "notes_on_the_results": {"notes": ["Elastic constants in GPa (atoms relaxed under strains of about 2%): C₁₁ = 255, C₁₂ = 26.8, C₄₄ = 22.5.", "A polycrystal, by Hill's mean: bulk modulus 103 GPa, shear modulus 46.2 GPa, Young's modulus 121 GPa, Poisson's ratio 0.30. The crystal is so anisotropic that the mean is only a rough guide, since Reuss's and Voigt's bounds put the shear modulus between 33.2 and 59.2 GPa."]}, "run_times": {"this_calculation": ["The learned potential PET-OMat, finite-difference Hessian to precondition DFT's relaxation, 2 runs (2 atoms): 1 s each on 4 vCPUs (AMD EPYC).", "VASP, vdW-DF3-opt2 relaxation in a fixed cell for the elastic constants, 2 runs (2 atoms, 21×21×21 k-mesh, 1 step): 2.0 to 3.0 min each on 16 vCPUs.", "Together these used 80 vCPU-minutes."]}}